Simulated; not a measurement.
{"formula": "Sn4TeS3", "space_group": "Pm", "property": "spin–orbit splittings at the band edges", "method": {"name": "r²SCAN with spin–orbit coupling", "program": "dft", "known_error": "In our tests on 11 semiconductors with no atom heavier than tellurium, r²SCAN's split-off energies were typically 5% under the measured ones (in Carrier and Wei, arXiv:cond-mat/0403409), while its gaps are usually too narrow, and its spin splittings have had only one test against measurement (Sakano et al., arXiv:1205.3005)."}, "notes": ["The bands, and so the gap, were made self-consistent with spin–orbit coupling, with no atom moved.", "Coordinates of k are in the reciprocal axes of the conventional cell.", "The remaining notes are on the crystal's structure and ground state.", "Without spin–orbit coupling, a narrow gap in r²SCAN+rVV10 of a compound of Sb, Te, Hg or Tl can be too wide as well as too narrow."], "structure": {"cell": {"a": 4.664, "b": 4.065, "c": 11.295, "beta": 90.16}, "sites": [["Sn", "1a", 0, 0, 0], ["Sn", "1a", 0.1955, 0, 0.4691], ["Sn", "1b", 0.4037, 0.5, 0.7254], ["Sn", "1b", 0.702, 0.5, 0.2116], ["Te", "1a", 0.8493, 0, 0.7415], ["S", "1a", 0.3414, 0, 0.2413], ["S", "1b", 0.351, 0.5, 0.9572], ["S", "1b", 0.8361, 0.5, 0.4359]], "relaxed_in": "r²SCAN+rVV10", "starting_structure": "a calculated one, made by putting other elements into a structure from the Materials Project or the Crystallography Open Database and relaxing it with the learned potential PET-OMat"}, "values": {"r²SCAN_gap_without_the_coupling_eV": 0.61, "r²SCAN_gap_with_the_coupling_eV": 0.56, "valence_top_at": "near k = (0.46, 0, −0.31)", "conduction_bottom_at": "near k = (0, 0.48, 0)", "valence_spin_splitting_meV": 24, "conduction_spin_splitting_meV": 33, "conduction_spin_splitting_coefficient_α_eV_Å": 0.51}, "ground_state": {"method": "r²SCAN+rVV10", "program": "dft", "energy_above_hull_meV_per_atom": 32, "magnetic_order": "none"}, "notes_on_the_results": {"notes": ["Without the coupling, neither edge is a threefold level that lies clear of the other bands, so no split-off energy is given.", "Spins at the valence edge: the band's two branches lie 24 meV apart. The edge lies 0.118 Å⁻¹ from the zone-boundary point k = (0.5, 0, −0.5), where time reversal makes them meet, and 13 meV higher than the band there. Near that point they part by 2αk, with α of 0.40 eV Å along [0 1 0], 0.15 roughly along [1 0 0], and next to nothing at right angles to both. But the edge lies in a direction in which they part far less, so it has been moved by something else, and no linear coefficient describes it.", "Spins at the conduction edge: the band's two branches lie 33 meV apart. The edge lies 0.032 Å⁻¹ from the zone-boundary point k = (0, 0.5, 0), where time reversal makes them meet, and 9.4 meV lower than the band there. Near that point they part by 2αk, with a linear coefficient α of 0.51 eV Å along [0 1 0] and next to nothing across it. The spins keep mostly to one axis, roughly along [3 0 1]. Their component along it makes up 100% of their squared length, with each direction of k weighted by its splitting squared. Rashba's pattern makes up 53% of the spins' squared length, with the same weights."]}, "run_times": {"this_property": ["r²SCAN single point, 2 runs (8 atoms): 9 s (50 k-points) and 20 s (192 k-points) on 4 vCPUs (AMD EPYC).", "r²SCAN single point with band energies (8 atoms, 100 k-points, bands at 176 k-points): 14 s on 16 vCPUs (AMD EPYC).", "r²SCAN single point with band energies, 2 runs (8 atoms, 100 k-points): 19 s (bands at 54 k-points) and 24 s (bands at 11 k-points) on 4 vCPUs (AMD EPYC).", "r²SCAN+SOC single point with band energies (8 atoms, 72 k-points, with a search for the band edges over many further k-points): 67 s on 16 vCPUs (AMD EPYC).", "Together these used 26 vCPU-minutes."]}}